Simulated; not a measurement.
{"formula": "BiVO4", "space_group": "Pbcn", "property": "elastic stiffness", "method": {"name": "r²SCAN, from the stresses under strains of about 1% with the atoms relaxed, at 0 K", "program": "dft", "known_error": "In our tests of r²SCAN on semiconductors and insulators without moments, the bulk modulus was typically 6% from the measured one (167 crystals), and the shear modulus 4%, mostly too high (57)."}, "notes": ["The constants are the independent ones, in Voigt's notation, with x along a and y in the plane of a and b.", "The first three moduli are a polycrystal's, as Hill's means of Reuss's and Voigt's bounds, and they give the sound speeds and the Debye temperature. The hydrostatic bulk modulus is a single crystal's, in the limit of zero pressure. The minimum conductivity is Cahill's estimate of what vibrations alone would carry in the same solid fully disordered, at high temperature, and isn't the crystal's.", "An elastically stable crystal can still have unstable vibrations.", "The values leave out spin–orbit coupling.", "The remaining notes are on the crystal's structure and ground state.", "A real form can lie above another if it is made at high pressure or temperature. DFT can also misrank two forms, as r²SCAN puts rutile above anatase, and hcp Co above bcc.", "With spin–orbit coupling a gap in r²SCAN is usually too narrow, so it needn't be nearer the real one than the gap without."], "values": {"bulk_modulus_GPa": 88.6, "shear_modulus_GPa": 36.9, "young_modulus_GPa": 97.3, "poisson_ratio": 0.32, "elastically_stable": true, "elastic_constants_GPa": {"C11": 170, "C12": 71.0, "C13": 65.9, "C22": 149, "C23": 47.1, "C33": 125, "C44": 21.0, "C55": 65.4, "C66": 26.8}, "density_g_per_cm3": 6.74, "hydrostatic_bulk_modulus_GPa": 87.0, "bulk_modulus_bounds_GPa": [87.0, 90.2], "shear_modulus_bounds_GPa": [33.9, 40.0], "universal_anisotropy_index": 0.93, "bulk_over_shear_modulus": 2.4, "young_moduli_along_x_y_z_GPa": [119, 116, 96.5], "linear_compressibilities_along_x_y_z_per_TPa": [2.14, 4.0, 5.35], "longitudinal_sound_speed_km_per_s": 4.52, "transverse_sound_speed_km_per_s": 2.34, "mean_sound_speed_km_per_s": 2.62, "debye_temperature_K": 329, "minimum_lattice_thermal_conductivity_W_per_m_K": 0.91}, "measured": ["Measured on BiVO4 (C2/c): bulk modulus 150 GPa.", "Measured: density 6.57 g/cm³ (pucherite, calculated from X-ray cell).", "Measured: density 6.57 g/cm³ (pucherite)."], "structure": {"cell": {"a": 5.023, "b": 11.979, "c": 5.307}, "sites": [["Bi", "4c", 0, 0.1148, 0.25], ["V", "4c", 0, 0.3935, 0.25], ["O", "8d", 0.1467, 0.3076, 0.0436], ["O", "8d", 0.2442, 0.0343, 0.9154]], "relaxed_in": "r²SCAN", "starting_structure": "a measured one from the Crystallography Open Database"}, "ground_state": {"method": "r²SCAN", "program": "dft", "energy_above_hull_meV_per_atom": 8, "magnetic_order": "none"}, "notes_on_the_results": {"notes": ["The remaining notes are on the crystal's structure and ground state.", "The crystal lies 8 meV per atom above another structure of this formula, one from the Materials Project in space group I4_1/a.", "Without spin–orbit coupling, a wide gap in r²SCAN of an oxide of Bi is typically within about 10% of the measured edge of absorption."]}, "run_times": {"this_property": ["r²SCAN relaxation in a fixed cell for the elastic constants, 3 runs (24 atoms, 60 k-points): from 3 s (1 step) to 4 s (6 steps) on one H100 GPU, summing to 11 s.", "r²SCAN relaxation in a fixed cell for the elastic constants, 2 runs (24 atoms, 60 k-points): 42 s (6 steps) and 45 s (7 steps) on 4 vCPUs.", "r²SCAN relaxation in a fixed cell for the elastic constants, 2 runs (24 atoms, 60 k-points): 18 s (6 steps) and 18 s (5 steps) on 16 vCPUs (AMD EPYC).", "Together these used 15 vCPU-minutes and 11 s of an H100."]}}